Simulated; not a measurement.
{"formula": "ScPd3Ga2", "space_group": "P-3m1", "property": "optical response and colour of a metal", "method": {"name": "r²SCAN", "program": "dft", "known_error": "In our tests on 21 metals, its reflectance near 633 nm missed the measured one by 4 percentage points in the median, but by 19 to 28 in copper, TiN and AuAl₂, and in an earlier test by 38 in VN."}, "notes": ["The spectrum is that of independent particles, without local fields or spin–orbit coupling. The free electrons' damping isn't calculated, but taken as 0.1 eV. The transitions between bands are smeared by 0.1 eV, and their lifetimes, which would smooth peaks and dips, are left out.", "A reflectance is a flat surface's at normal incidence, and the colour is that of its mirror reflection in daylight. They and ε are means over polarisations. The film is free-standing and has that mean ε, and the sunlight is AM1.5G. The sphere is far smaller than the wavelength, and a value for a range is a mean over photon energy. The dip is the lowest clear local minimum from 390 to 750 nm, and its place is only rough.", "The lowest plasmon is taken as the first energy at which ε₁ rises through zero with an ε₂ under 2, or under 5 if that zero is sharp. The strongest peak of energy loss can lie far higher. Over 8 eV ε₁ often grazes zero, so the plasmon can be many eV wide, and another zero could have counted. Its energy hasn't been tested against measurement."], "caution": "The crystal's structure or ground state is in some doubt; see the notes after the results.", "values": {"unscreened_plasma_energy_of_free_electrons_eV": 5.43, "least_unscreened_plasma_energy_over_polarisations_eV": 4.58, "polarisation_of_plasmon_and_onset": "across c", "lowest_plasmon_eV": 13.44, "interband_onset_eV": null, "reflectance_percent": {"450 nm": 38, "550 nm": 44, "633 nm": 49, "650 nm": 51}, "permittivity_at_633_nm": {"ε1": -3.1, "ε2": 11}, "dip_in_reflectance": {"wavelength_nm": 460, "reflectance_percent": 38}, "interband_ε2": {"0.5 eV": 56, "0.75 eV": 34, "1 eV": 20, "1.25 eV": 16, "1.5 eV": 15, "2 eV": 10, "3 eV": 10, "5 eV": 8.8}, "plasmonic_quality_−ε1/ε2_at_633_nm": 0.29, "colour_CIELAB": {"L*": 72, "a*": 1, "b*": 7, "C*": 7}, "sunlight_absorbed_by_an_opaque_piece_percent": 40, "daylight_through_a_10_nm_film_percent": 40, "width_of_hyperbolic_range_eV": 0.0, "absorption_of_a_small_sphere_in_water_um2_per_um3": {"400 to 700 nm": 22, "700 to 1350 nm": 6.8}, "mean_interband_ε2_from_800_to_2500_nm": 25}, "structure": {"cell": {"a": 4.43, "c": 10.942}, "sites": [["Sc", "2d", "1/3", "2/3", 0.1712], ["Pd", "2c", 0, 0, 0.272], ["Pd", "2d", "1/3", "2/3", 0.4275], ["Pd", "2d", "1/3", "2/3", 0.922], ["Ga", "1a", 0, 0, 0], ["Ga", "1b", 0, 0, 0.5], ["Ga", "2d", "1/3", "2/3", 0.6734]], "relaxed_in": "r²SCAN", "starting_structure": "a calculated one from the Alexandria database"}, "ground_state": {"method": "r²SCAN", "program": "dft", "energy_above_hull_meV_per_atom": 44, "magnetic_order": "none"}, "notes_on_the_results": {"notes": ["The free electrons' plasma energy is 5.43 eV (5.8 across c and 4.6 along c). The plasmon is given for light polarised across c, where the crystal conducts best. That polarisation's ε₁ first rises through zero at 2.09 eV, but with an ε₂ of 8.5 that is too damped to count as a plasmon. The lowest zero that is sharp, or has little loss, is the plasmon at 13.44 eV.", "Up to 8 eV, the mean ε₂ of the transitions between bands has a local peak of 12 at 3.5 eV. For light polarised across c, the ε₂ of the transitions between bands is already over 1 at 0.3 eV, the lowest energy that is looked at, so no onset is given. A clear window, in which it stays under 1 just above the plasmon, is looked for only where the plasmon lies under 5 eV.", "At 633 nm, by axis, ε is −2.0 + 8.3i across c and −5.5 + 16i along c. Depending on the polarisation, it reflects 45% across c and 58% along c, a contrast of 13 points.", "The absorption of a small sphere of it in water has no strong, clear peak between 0.5 and 5 eV, but rises to 51 μm² per μm³ by 5 eV. The sphere's plasmon needs ε₁ near −3.5 and a small ε₂.", "From 2.10 eV to 2.59 eV, ε₁ is negative for one polarisation and positive for another, and that is the widest of several such stretches. But to count as hyperbolic it has to be larger in size than ε₂ in both, and no such range is 0.05 eV wide. Within that stretch it comes nearest at 2.49 eV, where ε is 2.2 + 9.8i across c and −1.9 + 8.1i along c.", "The remaining notes are on the crystal's structure and ground state.", "The crystal lies 44 meV per atom above another structure of this formula, one built by analogy with a form of YPd₃Ga₂, in space group P6_3/mmc."]}, "run_times": {"this_property": ["r²SCAN single point with independent-particle optics (12 atoms, 400 k-points, 191 bands, k·p interpolation between the k-points): 2.2 min on 4 vCPUs (AMD EPYC)."]}}